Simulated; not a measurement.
{"formula": "CdNpF6", "space_group": "R-3", "property": "band gap", "method": {"name": "HSE06, without phonons or spin–orbit coupling", "program": "dft", "known_error": "We have no test on such magnets, and in our tests on four magnetic dioxides of actinides HSE06 missed the measured gap by 0.3 eV on average."}, "notes": ["Spin–orbit coupling, which is left out, splits a partly filled f shell, and may change this gap markedly.", "Coordinates of k are in the reciprocal axes of the conventional cell.", "The remaining notes are on the crystal's structure and ground state.", "A partly filled 5f shell has several states in r²SCAN, and a calculation can end in one that is up to 0.1 eV per atom above the lowest, with another gap and another ranking of the magnetic orders.", "The ground state's moments on neptunium are the spins alone, without the orbital moments that spin–orbit coupling brings. The real moments on neptunium, and their order, may be quite different, or they may vanish.", "r²SCAN puts the filled 5f levels of neptunium too high and the empty ones too low, so the real gap may be much wider than r²SCAN's, as it was by 1.5 to 2 eV in our tests of three dioxides.", "r²SCAN can choose the wrong magnetic order, or give one to a crystal that really has none."], "caution": "The crystal's structure or ground state is in some doubt; see the notes after the results.", "structure": {"cell": {"a": 5.588, "c": 15.727}, "sites": [["Cd", "3a", 0, 0, 0], ["Np", "3b", 0, 0, 0.5], ["F", "18f", 0.0013, 0.3731, 0.2479]], "relaxed_in": "r²SCAN", "starting_structure": "a calculated one from the Alexandria database"}, "values": {"band_gap_eV": 4.25, "gap_type": "direct", "valence_top_at": "zone-boundary point k = (0.5, 0, 0.5)", "conduction_bottom_at": "zone-boundary point k = (0.5, 0, 0.5)", "least_direct_gap_eV": 4.25, "band_gap_with_spin_orbit_eV": null}, "ground_state": {"method": "r²SCAN", "program": "dft", "energy_above_hull_meV_per_atom": 54, "band_gap_eV": 2.06, "band_gap_with_spin_orbit_eV": 1.9, "magnetic_order": "ferromagnetic", "kind_of_order_is_decided_in_this_method": false}, "notes_on_the_results": {"notes": ["Both edges belong to the majority spin.", "HSE06 with spin–orbit coupling isn't set up here for magnets. The change that the coupling makes in r²SCAN would leave a gap of 4.08 eV, but what it does to this partly filled shell there needn't hold in HSE06.", "The remaining notes are on the crystal's structure and ground state.", "The magnetic order is undecided, since the lowest states are too close to rank with confidence."]}, "run_times": {"this_property": ["HSE06 single point with band energies, 2 runs (8 atoms, 60 k-points, bands at 6 k-points, spin-polarised): 3.4 to 4.8 min each on 16 vCPUs (Intel Xeon).", "PBEsol+U single point, with its SCF unconverged (8 atoms, 3×3×3 k-mesh, spin-polarised): 41 s on 4 vCPUs (Intel Xeon).", "PBEsol+U single point, 2 runs (8 atoms, 3×3×3 k-mesh, spin-polarised): 8 to 70 s each on 4 vCPUs (Intel Xeon).", "PBEsol+U search for the lowest filling of the orbitals (8 atoms, 3×3×3 k-mesh, spin-polarised, light settings): 89 s on 4 vCPUs (Intel Xeon).", "Together these used 2.4 vCPU-hours."]}}